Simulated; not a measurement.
{"formula": "Ba7Fe5Ge2O20", "space_group": "R-3m", "property": "plasma frequency and Fermi velocity", "method": {"name": "r²SCAN+U (U = 2.5 eV on Fe)", "program": "The DFT code and BoltzTraP2 26.3.1", "known_error": "In our tests on 28 metals, its plasma frequencies missed the measured ones by 13% in the median and were mostly too high, most of all in the magnets Fe and FeSn, at 1.7 and 2.6 times the measured."}, "notes": ["BoltzTraP2 interpolated the bands from 140 irreducible k-points. The sums over the Fermi surface are at 300 K, without spin–orbit coupling. The plasma frequency is Drude's, unscreened. All electrons are taken to have one mean free path λ, which isn't calculated. Correlations that make electrons heavier are left out.", "These figures depend on the U, and this method can leave a real Mott insulator metallic.", "These are the figures of the magnetic order that is given, and can change much with that order.", "The remaining notes are on the crystal's structure and ground state.", "r²SCAN+U can choose the wrong magnetic order, or give one to a crystal that really has none."], "caution": "Some of these results are doubtful; see the notes after them.", "structure": {"cell": {"a": 5.711, "c": 50.343}, "sites": [["Ba", "3a", 0, 0, 0], ["Ba", "6c", 0, 0, 0.1448], ["Ba", "6c", 0, 0, 0.2318], ["Ba", "6c", 0, 0, 0.3837], ["Fe", "3b", 0, 0, 0.5], ["Fe", "6c", 0, 0, 0.0742], ["Fe", "6c", 0, 0, 0.4481], ["Ge", "6c", 0, 0, 0.2994], ["O", "6c", 0, 0, 0.3334], ["O", "18h", 0.1485, 0.8515, 0.4773], ["O", "18h", 0.1651, 0.8349, 0.0955], ["O", "18h", 0.1668, 0.8332, 0.9528]], "relaxed_in": "r²SCAN+U (U = 2.5 eV on Fe)", "starting_structure": "a calculated one from the Open Quantum Materials Database"}, "values": {"plasma_frequency_eV": 0.49, "rms_fermi_velocity_1e5_m_per_s": 1.39, "resistivity_times_mean_free_path_1e-16_ohm_m2": 332, "lowest_plasma_frequency_eV": 0.01, "highest_plasma_frequency_eV": 0.6, "resistivity_times_mean_free_path_along_best_axis_1e-16_ohm_m2": 221, "resistivity_times_mean_free_path_along_worst_axis_1e-16_ohm_m2": null, "spin_polarisation_of_current_percent": 100}, "ground_state": {"method": "r²SCAN+U", "program": "dft", "energy_above_hull_meV_per_atom": 12, "magnetic_order": "ferrimagnetic", "kind_of_order_is_decided_in_this_method": false}, "notes_on_the_results": {"notes": ["The plasma frequency is 0.60 eV in the ab plane and 0.01 along c, with a root mean square of 0.49.", "The resistivity times λ is 221 × 10⁻¹⁶ Ω m² in the ab plane and over 100000 along c, with a harmonic mean of 332. A product of over 999 isn't given as a value, since it is only rough, and the k-mesh's noise can make it far too low.", "The mean plasma frequency is 0.49 eV for the majority spin and 0.00 eV for the minority spin, which add in squares. In these sums the two spins have 0.07 and 0.00 states per eV and atom. With one relaxation time, the current's spin polarisation is 100%, in favour of the majority spin.", "A plasma frequency under 0.2 eV may be mostly the k-mesh's noise.", "The remaining notes are on the crystal's structure and ground state.", "The magnetic order is undecided, since the runs disagree on how the lowest states rank.", "In its magnetic order, a distortion shifts atoms by up to 0.06 Å, which is averaged out in the structure that is given.", "The ground state's Fermi level lies about 0.2 eV below a gap of about 0.8 eV, with 1 hole between them for every 34 atoms.", "The crystal comes out as a metal with its U, which suits insulators: a U favours moments, and an order of charges or orbitals that would open a gap can be missed."]}, "run_times": {"this_property": ["r²SCAN+U single point with band energies, 5 runs (34 atoms, 196 k-points, spin-polarised): from 70 s (bands at 21 k-points) to 7.0 min (bands at 320 k-points) on 16 vCPUs (AMD EPYC), summing to 19 min.", "BoltzTraP2, band interpolation and Boltzmann transport, 3 runs (34 atoms, 2 bands): from 2 s (21 irreducible k-points) to 3 s (140 irreducible k-points) on 4 vCPUs (AMD EPYC), summing to 7 s.", "Together these used 5.0 vCPU-hours."]}}